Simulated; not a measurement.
{"formula": "Fr2NbBr4Cl2", "space_group": "I4/mmm", "property": "refractive index and optical absorption", "method": {"name": "r²SCAN+rVV10 by independent particles, moved to HSE06's gap, without excitons, local fields, phonons or spin–orbit coupling", "program": "dft", "known_error": "We have no test on magnets, and in our tests on 54 other crystals with direct gaps over 1.2 eV, it missed the refractive index measured below the gap by 3% on average."}, "notes": ["Spin–orbit coupling, which is left out, may change the gap and this spectrum.", "The onsets share the error of HSE06's gap. In our one test on a magnet of a 4d or 5d metal HSE06's gap was about 2 eV wider than the measured one, and in 44 magnetic insulators of 3d metals it missed by 0.7 eV on average.", "The remaining notes are on the crystal's structure and ground state.", "Nearly all the compounds of Fr from which the hull is built are copies of like elements' compounds, so a missing competing phase is likelier than usual.", "Without a U, the gap in r²SCAN+rVV10 of a compound with moments on an open d shell can be several times too narrow.", "r²SCAN+rVV10 can choose the wrong magnetic order, or give one to a crystal that really has none."], "caution": "Some of these results are doubtful; see the notes after them.", "values": {"refractive_index_at_long_wavelengths": 1.91, "electronic_permittivity": 3.63, "refractive_index_at_589_nm": 1.97, "refractive_index_at_589_nm_by_polarisation": {"across c": 1.98, "along c": 1.95}, "birefringence_at_long_wavelengths": 0.008, "birefringence_at_589_nm": 0.034, "abbe_number": null, "onset_of_direct_absorption_at_1_per_μm_eV": 1.77, "onset_above_band_gap_eV": 0.2, "onset_of_direct_absorption_at_10_per_μm_eV": 3.0, "direct_absorption_at_589_nm_per_μm": 0.085, "efficiency_of_an_ideal_solar_cell_0.5_μm_thick_by_direct_absorption_percent": 4.4}, "structure": {"cell": {"a": 7.677, "c": 10.427}, "sites": [["Fr", "4d", 0, 0.5, 0.25], ["Nb", "2a", 0, 0, 0], ["Br", "8h", 0.2403, 0.2403, 0], ["Cl", "4e", 0, 0, 0.229]], "relaxed_in": "r²SCAN+rVV10", "starting_structure": "a guess, made by putting other elements into another crystal's structure, with its cell estimated from like compounds, by learned potentials and a fit to DFT's volumes"}, "ground_state": {"method": "r²SCAN+rVV10", "program": "dft", "energy_above_hull_meV_per_atom": 0, "magnetic_order": "antiferromagnetic"}, "notes_on_the_results": {"notes": ["Every transition is moved up by 1.11 eV, which makes the least direct gap 1.58 eV, as in HSE06. That is also its band gap.", "The transition across r²SCAN+rVV10's least direct gap is forbidden or nearly so: its Kane energy 2|p|²/m is under 0.01 eV. No transition at that point up to 3.0 eV higher has a mean Kane energy of 1 eV.", "Some polarisation reaches 1 per μm at 1.75 eV, and each has done so by 2.96 eV. But they don't all reach it at once until 3.75 eV. By axis, it is first reached at 1.78 eV across c and 1.75 eV along c.", "Up to 9 eV, the mean ε₂, smoothed by 0.1 eV, has peaks of 0.43 at 3.0 eV, 2.6 at 4.2 eV, 2.7 at 4.7 eV and 2.8 at 6.6 eV.", "Light of 589 nm lies above the direct gap, so the index there is the real part of a complex one, which we haven't tested and which can change fast with the wavelength. The mean index rises by 0.0799 from 656 to 486 nm, for an Abbe number of 12.1, which doesn't count, since the crystal absorbs at or near those wavelengths.", "Sunlight (AM1.5G) offers 26.3 mA/cm² above the band gap of 1.58 eV, of which a film 500 nm thick on a mirror, with no reflection at its front, absorbs 3.9. With only the radiative loss of a perfect absorber with that gap, a film's efficiency would be 4.4%. That is as uncertain as the absorption near the edge.", "The shift exceeds the gap that it corrects, so the strength of the absorption near the edge is uncertain. Where that absorption is strong, the index is uncertain too, even at long wavelengths. In a magnet one shift for all transitions is crude, and those within an ion's own shell, which colour many such crystals, are missing.", "The order of its spins splits polarisations that the given structure makes alike, so the spread of the onsets is unsure, and the birefringence may owe something to that order."]}, "run_times": {"this_property": ["HSE06 single point with band energies (18 atoms, 8 k-points, bands at 1 k-point, spin-polarised): 11 s on 32 vCPUs (AMD EPYC).", "r²SCAN+rVV10 single point with independent-particle optics, 2 runs (18 atoms, 64 k-points, spin-polarised): 63 s (1 k-point for the optics, 35 empty bands) and 22 min (115 empty bands, k·p interpolation between the k-points) on 16 vCPUs (Intel Xeon).", "Together these used 6.3 vCPU-hours."]}}